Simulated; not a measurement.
{"formula": "Ba2ZnUO6", "space_group": "Fm-3m", "property": "band gap", "method": {"name": "HSE06, without phonons or spin–orbit coupling, but for the values that name the coupling", "program": "dft", "known_error": "In our three tests on gaps that end in an empty f level, HSE06 without spin–orbit coupling lay 0 to 1.1 eV above the measured optical gap."}, "notes": ["The change that spin–orbit coupling makes to the gap is from HSE06 made self-consistent with it.", "Coordinates of k are in the reciprocal axes of the conventional cell."], "values": {"band_gap_eV": 3.62, "gap_type": "direct", "valence_top_at": "L", "conduction_bottom_at": "L", "least_direct_gap_eV": 3.62, "band_gap_with_spin_orbit_eV": 3.27, "gap_type_with_spin_orbit": "indirect, but nearly direct", "least_direct_gap_with_spin_orbit_eV": 3.28}, "structure": {"cell": {"a": 8.398}, "sites": [["Ba", "8c", 0.25, 0.25, 0.25], ["Zn", "4a", 0, 0, 0], ["U", "4b", 0.5, 0.5, 0.5], ["O", "24e", 0.2523, 0, 0]], "relaxed_in": "r²SCAN", "starting_structure": "a calculated one from the Materials Project"}, "ground_state": {"method": "r²SCAN", "program": "dft", "energy_above_hull_meV_per_atom": 5, "band_gap_eV": 1.95, "band_gap_with_spin_orbit_eV": 1.63, "magnetic_order": "none"}, "notes_on_the_results": {"notes": ["The valence bands are as high at a point near k = (0.53, 0.53, 0), to within 0.01 eV."]}, "run_times": {"this_property": ["HSE06 single point with band energies, 2 runs (10 atoms): 23 s (3×3×3 k-mesh, bands at 3 k-points) and 28 s (4×4×4 k-mesh, bands at 2 k-points) on 16 vCPUs (AMD EPYC).", "HSE06+SOC single point with band energies (10 atoms, 3×3×3 k-mesh, bands at 3 k-points): 88 s on 16 vCPUs (AMD EPYC).", "Together these used 37 vCPU-minutes."]}}